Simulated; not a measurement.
{"formula": "TiTa2C2", "space_group": "C2/c", "property": "orbital make-up of the electronic states", "method": {"name": "r²SCAN, with Löwdin's projections of the states", "program": "our DFT code", "known_error": "In our tests on 61 crystals, our DFT code and VASP agreed within 0.05 eV on a centre and 1 point on a share nine times in ten, but another choice of orbitals often changes a share by 10 to 60% of itself, and typically moves a centre by 0.1 eV, or by 0.3 for an early metal's d and 0.7 for a metal's p."}, "notes": ["Our DFT code projects the states on free atoms' orbitals, made orthogonal by Löwdin's method, and our own script averages over energy, so counts and shares are approximate.", "A shell's centre is the mean energy of the middle 80% of its filled states, over all its element's atoms, and its marks are the means around their 10% and 90% points. Its count includes its share of the bonds, so a formally empty shell has one too.", "Energies are from the Fermi level, and states are counted down to −17 eV. A shell may have gaps between its marks, so its centre is a mean and needn't be a level. Weight in a distant band can pull a mark far out, and the centre too.", "Densities of states are of both spins, and are converged to about 5%, except beside narrow peaks and in dips. Those at the Fermi level are averaged over about 0.1 eV, so beside a steep edge they take in its tail.", "The rest of the states lies in shells that aren't named, such as most elements' outer s, or in no orbital, as between the atoms. Most metals' empty p shells aren't projected on, so their neighbours' counts and shares take in part of that weight.", "These states are calculated without spin–orbit coupling, which would split Ta 5d."], "caution": "The crystal's structure or ground state is in some doubt; see the notes after the results.", "structure": {"cell": {"a": 5.364, "b": 9.334, "c": 5.376, "beta": 109.68}, "sites": [["Ti", "4e", 0, 0.0713, 0.25], ["Ta", "4e", 0, 0.4284, 0.25], ["Ta", "4e", 0, 0.7524, 0.25], ["C", "8f", 0.2478, 0.0827, 0.0014]], "relaxed_in": "r²SCAN", "starting_structure": "a calculated one from the Alexandria database"}, "values": {"filled_shells": {"Ti 3d": {"electrons_per_atom": 2.8, "centre_eV": -2.7, "lower_mark_eV": -7.2, "upper_mark_eV": -0.4}, "Ta 5d": {"electrons_per_atom": 3.8, "centre_eV": -3.38, "lower_mark_eV": null, "upper_mark_eV": -0.6}, "C 2p": {"electrons_per_atom": 3.3, "centre_eV": -4.38, "lower_mark_eV": -6.3, "upper_mark_eV": -2.5}}, "states_at_the_fermi_level_per_eV_per_atom": 0.55, "mean_states_per_eV_per_atom_in_ranges_from_the_fermi_level": {"−1.5 to 0 eV": 0.42, "−0.3 to 0 eV": 0.52, "0 to 0.3 eV": 0.51, "0 to 1.5 eV": 0.4}, "shares_at_the_fermi_level_percent": {"Ta 5d": 53, "Ti 3d": 33, "C 2p": 7, "the rest": 6}, "states_at_the_fermi_level_per_eV_per_atom_of_its_element": {"Ti 3d": 0.9, "Ta 5d": 0.73, "C 2p": 0.098}}, "ground_state": {"method": "r²SCAN", "program": "our DFT code", "energy_above_hull_meV_per_atom": 121, "magnetic_order": "none"}, "notes_on_the_results": {"notes": ["Part of Ta 5d lies far down, among the s bands, which pull its lower mark down to −8.8 eV, so that isn't given as a value.", "Within 1.5 eV of the Fermi level the density of states, per eV and atom and averaged over about 0.1 eV, is highest (0.55) at −0.10 eV. Within 1.5 eV of the Fermi level it is lowest (0.32) at +0.75 eV.", "The remaining notes are on the crystal's structure and ground state.", "The crystal lies 121 meV per atom above another structure of this formula, one from our own calculations in space group R-3m."]}, "run_times": {"this_property": ["Our DFT code, r²SCAN single point with density of states (10 atoms, 448 k-points, 2,925-point k-mesh for the density of states): 27 s on 16 vCPUs (AMD EPYC)."]}}